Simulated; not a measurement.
{"formula": "Ag2SbCl8", "space_group": "C2/m", "property": "plasma frequency and Fermi velocity", "method": {"name": "r²SCAN+rVV10", "program": "The DFT code and BoltzTraP2 26.3.1", "known_error": "In our tests on 28 metals, its plasma frequencies missed the measured ones by 13% in the median and were mostly too high, most of all in the magnets Fe and FeSn, at 1.7 and 2.6 times the measured."}, "notes": ["BoltzTraP2 interpolated the bands from 589 irreducible k-points. The sums over the Fermi surface are at 300 K, without spin–orbit coupling. The plasma frequency is Drude's, unscreened. All electrons are taken to have one mean free path λ, which isn't calculated. Correlations that make electrons heavier are left out."], "caution": "Some of these results are doubtful; see the notes after them.", "structure": {"cell": {"a": 9.989, "b": 9.627, "c": 6.175, "beta": 105.05}, "sites": [["Ag", "4i", 0.3254, 0, 0.477], ["Sb", "2a", 0, 0, 0], ["Cl", "4i", 0.1516, 0, 0.7564], ["Cl", "4i", 0.4726, 0, 0.2063], ["Cl", "8j", 0.1422, 0.1776, 0.2269]], "relaxed_in": "r²SCAN+rVV10", "starting_structure": "a calculated one from the Alexandria database"}, "values": {"plasma_frequency_eV": 1.44, "rms_fermi_velocity_1e5_m_per_s": 3.77, "resistivity_times_mean_free_path_1e-16_ohm_m2": 89.6, "lowest_plasma_frequency_eV": 0.08, "highest_plasma_frequency_eV": 2.48, "resistivity_times_mean_free_path_along_best_axis_1e-16_ohm_m2": 30.1, "resistivity_times_mean_free_path_along_worst_axis_1e-16_ohm_m2": null}, "ground_state": {"method": "r²SCAN+rVV10", "program": "dft", "energy_above_hull_meV_per_atom": 79, "magnetic_order": "none"}, "notes_on_the_results": {"notes": ["The plasma frequency is 2.48 eV along c, 0.19 normal to the bc plane and 0.08 along b, with a root mean square of 1.44. On their own k-mesh, these sums have 0.15 states per eV and atom at the Fermi level.", "The resistivity times λ is 30.1 × 10⁻¹⁶ Ω m² along c, 4900 normal to the bc plane and 24000 along b, with a harmonic mean of 89.6. A product of over 999 isn't given as a value, since it is only rough, and the k-mesh's noise can make it far too low.", "A plasma frequency under 0.2 eV may be mostly the k-mesh's noise.", "Its free electrons move almost only along one direction. Such a metal often opens a gap by a Peierls distortion, which needs a larger cell or less symmetry than the relaxation allows.", "The remaining notes are on the crystal's structure and ground state.", "The ground state's Fermi level lies about 0.5 eV below a gap of about 0.4 eV, with 1 hole between them for every 11 atoms.", "By the formula's charges, there are holes on its Ag or its anions, which r²SCAN+rVV10 may spread too far. So the real crystal may have moments or a gap, as most other salts with such holes do in our calculations."]}, "run_times": {"this_property": ["r²SCAN+rVV10 single point with band energies, 5 runs (11 atoms, 180 k-points): from 15 s (bands at 88 k-points) to 29 s (bands at 589 k-points) on 16 vCPUs (Intel Xeon), summing to 1.8 min.", "BoltzTraP2, band interpolation and Boltzmann transport, 3 runs (11 atoms, 1 band): from 2 s (222 irreducible k-points) to 4 s (589 irreducible k-points) on 4 vCPUs (AMD EPYC), summing to 9 s.", "Together these used 29 vCPU-minutes."]}}